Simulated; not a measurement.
{"material": "amorphous Fe₇₇B₁₆Si₇", "nominal_atomic_percent": {"B": 16.0, "Fe": 77.0, "Si": 7.0}, "how_its_cells_were_made": "The learned potential PET-OMat-S 1.0 cooled 4 melts of about 100 atoms (starting temperature 2400 to 2600 K) at 66 to 71 K/ps, with its pressure corrected to DFT's, to 45% of their starting temperature, and then to 300 K in a few ps. VASP, in r²SCAN at one k-point, with collinear spin from a ferromagnetic start, then relaxed each glass's atoms and volume at 0 K. So fast a quench leaves more disorder than a real glass has, and the composition may really crystallise or unmix.", "cell": "Number 2 of 4. One cell's values scatter about the glass's.", "atoms_in_the_cell": {"B": 16, "Fe": 77, "Si": 7}, "structure": {"method": "A learned potential's quench, relaxed in r²SCAN by VASP.", "cubic_cell_side_angstrom": 10.281, "positions_angstrom": {"B": [[2.97, 3.3, 1.96], [8.58, 0.52, 4.03], [9.19, 3.05, 6.0], [7.33, 6.34, 0.8], [5.92, 5.5, 5.41], [5.47, 6.49, 8.48], [0.65, 8.01, 3.78], [10.24, 5.83, 8.99], [7.46, 0.31, 5.43], [5.65, 1.61, 0.64], [8.19, 6.4, 6.61], [5.66, 2.16, 3.9], [1.85, 2.93, 4.86], [4.95, 2.62, 7.32], [2.18, 0.94, 7.51], [6.68, 3.02, 0.34]], "Fe": [[0.6, 8.72, 1.64], [5.73, 9.24, 6.21], [3.62, 6.26, 9.33], [1.72, 5.29, 7.79], [3.91, 3.25, 3.79], [5.1, 2.79, 9.31], [4.38, 0.7, 8.01], [2.89, 4.51, 5.82], [5.02, 3.5, 1.56], [0.4, 10.03, 7.71], [0.28, 10.25, 3.53], [9.3, 2.07, 8.21], [8.67, 8.05, 0.86], [1.88, 4.58, 3.45], [6.68, 5.22, 7.34], [3.19, 1.77, 0.48], [8.87, 8.56, 3.59], [6.67, 10.04, 0.94], [0.9, 2.68, 6.83], [4.09, 0.33, 4.44], [4.26, 5.76, 4.13], [0.96, 3.59, 1.43], [8.14, 6.43, 9.14], [4.34, 8.37, 8.44], [5.54, 6.29, 2.09], [8.71, 0.19, 1.99], [7.14, 2.09, 2.27], [9.48, 0.13, 10.01], [1.12, 1.63, 9.41], [4.48, 10.04, 0.08], [4.42, 6.7, 6.57], [4.68, 1.09, 2.29], [3.05, 9.45, 6.52], [2.59, 10.02, 1.81], [7.78, 0.14, 7.44], [2.3, 9.84, 9.24], [6.63, 7.25, 4.69], [9.4, 5.38, 0.68], [9.09, 2.6, 0.64], [3.38, 2.04, 6.01], [2.21, 1.72, 3.17], [2.27, 9.23, 4.03], [3.41, 5.37, 1.69], [7.96, 4.73, 5.31], [8.07, 6.29, 2.82], [1.99, 6.82, 5.31], [5.95, 7.72, 10.27], [9.15, 4.23, 3.16], [7.88, 3.93, 9.2], [5.73, 5.1, 10.02], [0.41, 4.61, 5.36], [1.46, 5.96, 0.26], [0.4, 3.85, 9.32], [1.53, 0.79, 5.44], [5.71, 1.28, 5.88], [0.33, 7.85, 9.64], [6.51, 0.05, 3.65], [9.33, 4.66, 7.37], [6.84, 7.71, 7.59], [9.4, 0.92, 5.9], [10.22, 2.33, 4.0], [4.63, 8.81, 2.38], [7.4, 4.44, 1.46], [2.99, 7.99, 0.49], [10.01, 7.14, 7.34], [2.89, 2.8, 8.19], [6.36, 4.32, 3.55], [7.65, 2.36, 4.62], [9.52, 6.66, 4.91], [7.24, 2.75, 7.14], [2.05, 7.71, 7.9], [4.42, 4.61, 7.83], [0.46, 8.76, 5.7], [7.28, 1.37, 9.53], [2.59, 7.25, 2.81], [0.3, 6.33, 2.64], [5.45, 3.63, 5.62]], "Si": [[6.88, 8.25, 2.36], [4.18, 8.13, 4.69], [2.94, 4.08, 10.05], [8.65, 8.69, 8.73], [0.61, 1.14, 1.47], [8.33, 8.61, 5.97], [6.24, 9.63, 8.85]]}}, "density": {"method": "The volume that VASP's r²SCAN gave after the learned potential's quench.", "known_error": "Against 31 measured amorphous metals it was 3% high on average, and its root-mean-square error in a change was 9%.", "g_per_cm3": 7.14}}